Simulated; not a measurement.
{"formula": "SrLa2Ni4Ga2", "space_group": "C2/m", "property": "orbital make-up of the electronic states", "method": {"name": "r²SCAN, with Löwdin's projections of the states", "program": "our DFT code", "known_error": "In our tests on 61 crystals, our DFT code and VASP agreed within 0.05 eV on a centre and 1 point on a share nine times in ten, but another choice of orbitals often changes a share by 10 to 60% of itself, and typically moves a centre by 0.1 eV, or by 0.3 for an early metal's d and 0.7 for a metal's p."}, "notes": ["Our DFT code projects the states on free atoms' orbitals, made orthogonal by Löwdin's method, and our own script averages over energy, so counts and shares are approximate.", "A shell's centre is the mean energy of the middle 80% of its filled states, over all its element's atoms, and its marks are the means around their 10% and 90% points. Its count includes its share of the bonds, so a formally empty shell has one too.", "Energies are from the Fermi level, and states are counted down to −12 eV, or −17 for La 5d, Ga 4s and Ga 4p. A shell may have gaps between its marks, so its centre is a mean and needn't be a level. Weight in a distant band can pull a mark far out, and the centre too.", "Densities of states are of both spins, and are converged to about 5%, except beside narrow peaks and in dips. Those at the Fermi level are averaged over about 0.1 eV, so beside a steep edge they take in its tail.", "The rest of the states lies in shells that aren't named, such as most elements' outer s, or in no orbital, as between the atoms. Most metals' empty p shells aren't projected on, so their neighbours' counts and shares take in part of that weight.", "The empty d shell of Sr is projected on for the shares, and not for the counts.", "The d shells of Sr and La are wide enough to take in part of the neighbours' states, so their weight in the filled states and at the Fermi level can be too high.", "The f shell of La is empty in the free atom, so its count is mixed in from other states, and its weight in the filled states and at the Fermi level depends much on the projection."], "values": {"filled_shells": {"La 5d": {"electrons_per_atom": 2.4, "centre_eV": -2.02, "lower_mark_eV": -5.1, "upper_mark_eV": -0.3}, "La 4f": {"electrons_per_atom": 0.2, "centre_eV": -1.52, "lower_mark_eV": -3.1, "upper_mark_eV": -0.3}, "Ni 3d": {"electrons_per_atom": 8.9, "centre_eV": -1.8, "lower_mark_eV": -2.8, "upper_mark_eV": -0.9}, "Ga 4s": {"electrons_per_atom": 1.3, "centre_eV": -6.84, "lower_mark_eV": -8.0, "upper_mark_eV": -3.2}, "Ga 4p": {"electrons_per_atom": 2.6, "centre_eV": -2.55, "lower_mark_eV": -4.5, "upper_mark_eV": -0.4}}, "states_at_the_fermi_level_per_eV_per_atom": 0.61, "mean_states_per_eV_per_atom_in_ranges_from_the_fermi_level": {"−1.5 to 0 eV": 1.14, "−0.3 to 0 eV": 0.65, "0 to 0.3 eV": 0.61, "0 to 1.5 eV": 0.72}, "shares_at_the_fermi_level_percent": {"Ni 3d": 35, "La 5d": 28, "Ga 4p": 17, "Sr 4d": 6, "La 4f": 2, "Ga 4s": 1, "the rest": 11}, "states_at_the_fermi_level_per_eV_per_atom_of_its_element": {"Sr 4d": 0.32, "La 5d": 0.77, "La 4f": 0.064, "Ni 3d": 0.47, "Ga 4s": 0.027, "Ga 4p": 0.47}}, "structure": {"cell": {"a": 10.611, "b": 4.175, "c": 8.191, "beta": 100.01}, "sites": [["Sr", "2a", 0, 0, 0], ["La", "4i", 0.3821, 0, 0.6195], ["Ni", "4i", 0.0924, 0, 0.6349], ["Ni", "4i", 0.2551, 0, 0.9106], ["Ga", "4i", 0.3176, 0, 0.2123]], "relaxed_in": "r²SCAN", "starting_structure": "a calculated one from the Open Quantum Materials Database"}, "ground_state": {"method": "r²SCAN", "program": "our DFT code", "energy_above_hull_meV_per_atom": 32, "magnetic_order": "none"}, "notes_on_the_results": {"notes": ["Within 1.5 eV of the Fermi level the density of states, per eV and atom and averaged over about 0.1 eV, is highest (2.38) at the lower end of that range. Within 1.5 eV of the Fermi level it is lowest (0.60) at +0.10 eV."]}, "run_times": {"this_property": ["Our DFT code, r²SCAN single point with density of states, 2 runs (9 atoms, 405 k-points, 2,312-point k-mesh for the density of states): 51 to 62 s each on 16 vCPUs (AMD EPYC).", "Of these, the runs added for the analysis of the shells (methods run: r²SCAN) used 17 vCPU-minutes.", "Of these, the runs added for the analysis of the Fermi level (methods run: r²SCAN) used 14 vCPU-minutes.", "A calculation may also rest on runs that weren't added for it."]}}